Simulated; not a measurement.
{"subject": "A step of wet etching: the Si–Si bond of SiH₂(OH)–SiH₂PH₂, attacked in water by HF₂⁻, with 3 further water molecules", "context": "The cluster is a free molecule that stands for one site of phosphorus-doped silicon, with no lattice to hold it. The etchant is met in buffered and dilute HF. Clusters and etchants are crossed systematically, so this needn't be a workable etch, and one step's rate isn't a film's etch rate.", "cluster_smiles": "O[SiH2:1][SiH2:2]P", "etchant_smiles": "[F-:3].F", "numbered_atoms": "1 is the centre, 2 leaves it, and 3 or an atom like it attacks. Protons on N, O, S and halogens are free to move, so the names are of the starting forms.", "total_charge": -1, "method": {"search": "A learned potential (OrbMol-v2), with a correction for the solvent that we fitted to DFT, searched at random for the complexes, intermediates and saddles, with protons passing directly or by way of the other molecules. It kept only paths on which the named etchant breaks the named bond, though a water may bind the centre too, and which leave the cluster's other bonds whole. So an attack by another of the molecules, on another bond or on a capping group may be faster. Most of that search ran on a quicker network that we taught to copy the potential, which then refined the lowest. All structures are closed shells, so no path by way of radicals, or of the solid's own electrons and holes, was searched.", "structures_and_vibrations": "B3LYP-D4 in PySCF, in a C-PCM continuum of water with SMD's radii (but at least 2 Å for metals), then converged the lowest candidates, followed each saddle downhill to both its ends by relaxations in short steps, and gave the vibrations, by differences of its forces. Its basis is def2-SVP on H to F, and def2-TZVP on heavier atoms without the main groups' f functions, with diffuse functions on N, chalcogens and halogens. Every structure, vibration and energy here is from DFT or beyond. ", "energies": "Final energies are single points by PySCF, in the def2-TZVPD basis with density fitting, in SMD's continuum of water at 25 °C, with SMD18's radii for Br and I and at least 2 Å for each metal. Elements past Kr have def2's scalar-relativistic core potentials, and there is no other relativity, no spin–orbit coupling and no counterpoise correction. The second continuum is C-PCM, with 1.2 times the van der Waals radii (1.32 Å for H, and at least 2.4 Å for metals) and no surface tensions. The values in a vacuum are on the same structures. There most ions with two or more negative charges don't bind their last electrons, which only the basis holds in. CCSD(T) is a composite estimate of its basis limit in a vacuum, with ωB97M-V's solvation energy added: Hartree–Fock in quadruple zeta, MP2's correlation extrapolated from triple and quadruple zeta (both by PySCF), and Psi4's DLPNO-CCSD(T) less its local MP2 in triple zeta, with its normal cut-offs, but for a tight one on pairs and looser ones on triples. The bases are jun-cc-pV(n+d)Z for H, B to F and Al to Cl, cc-pwCVnZ for the d block, and aug-cc-pwCVnZ less its highest diffuse shell for the heavier p block, with core potentials from Cu on. The d block's outer cores and the heavier p block's d shells are correlated, and other cores are frozen. On 14 small reactions of ours, the local approximation was 0.014 eV (0.6% of their mean size) from canonical CCSD(T) on average, and at most 0.04 eV (3%), and bound every complex a little too weakly.", "charges_and_bond_orders": "Charges, Wiberg's bond orders (both in intrinsic atomic orbitals) and frontier levels are ωB97M-V's in SMD. Atoms are numbered by their lines in that point's own structure, and angles are in degrees.", "free_energies": "A free energy adds to each method's energy the zero-point and thermal terms of a rigid rotor and harmonic oscillator, with Grimme's free-rotor entropy for soft modes, at 1 mol/L. Each state is the lowest arrangement that was found for it, with no symmetry number or entropy of conformers, so values are for one bond. Changes of conformer and of hydrogen bonds, the moves of protons away from an intermediate's centre or within the reactants' and products' complexes, and a metal's uptake of water are all taken to be fast.", "barriers_and_rates": "The barrier is the largest rise in free energy along the path, from the separate reactants, their complex, or any intermediate that is reached before that rise's top. B3LYP-D4, with estimated thermal terms, judges which minima off the path are so reached. But where such a minimum seemed deep enough to raise the barrier, and its way in lay within about 30 kJ/mol of that top, ωB97M-V at 25 °C settles it for all methods. Every method's barrier is along the path that is lowest by ωB97M-V, which needn't be its own lowest. Rates are Eyring's, with no tunnelling or recrossing. The continuum is that of pure water at 25 °C at every temperature, which is a rough stand-in for a hot or concentrated bath, and its own entropy is counted in the energy. Bringing molecules together costs a gas's entropy here, so a barrier from the separate reactants probably grows too fast with temperature, by roughly 15 kJ/mol in 100 K, and these rates give no reliable activation energy."}, "known_errors": "These calculations missed their check against measurements, in every method. On 31 measured rates of molecules in water, ωB97M-V's barriers are 13 kJ/mol (17%) off on average, which is over a hundredfold in rate. It orders 49 of 53 clearly different pairs of molecules' rates rightly, but its differences are about as far off as the measured ones are large. Against 19 etch rates of Si, Ge and their compounds, each taken as one site's barrier, it's 27 kJ/mol (30%) off, and orders only 16 of 21 clear pairs rightly, so it doesn't predict selectivities. Its 22 activation energies are 30 kJ/mol (51%) too low on average. No molecule tested an oxidation, fluoride's attack on Si, or any bond of Si or Ge but Si–O, and nothing tested HfO₂, ZrO₂, a low-k film or any III–V compound but AlN. For Si–Si and Si–H bonds, ωB97M-V's barriers are 4 kJ/mol (5%) off on average against five etch rates of silicon, in baths with no oxidant. In our own tests, three new searches in place of the one, with an earlier and less thorough way of following them up, moved 102 barriers by 4 kJ/mol (6%) on average, 13 of them by over 10, and by at most 26. Converging and vibrating the structures again in a triple-zeta basis on every atom moved 21 smaller cases' barriers by 1.2 kJ/mol (1.4%) on average, and by at most 4. The forces leave out the grid's response. Adding it, on a finer grid, moved 34 structures' free energies by 0.3 kJ/mol on average (0.4% of a typical barrier), and by at most 3.", "separate_reactants": {"about": "The zero of every level is the cluster alone at 1 mol/L, and the etchant together with its waters at 1 mol/L, each in the continuum. The etchant's waters are arranged as in a further search, for forms with fewer hydrogen bonds, whose softer vibrations lower the free energy. ", "cluster": {"centre": "Si2", "centre's_charge": 0.87, "centre's_neighbours": [{"atoms": "Si2–Si3", "group": "SiH₂(P), which leaves", "length_ang": 2.347, "bond_order": 0.95, "charge": 0.33}, {"atoms": "Si2–O1", "group": "OH", "length_ang": 1.67, "bond_order": 0.74, "charge": -0.91, "hydrogen_bonds_accepted": 0, "angle_from_the_leaving_atom": 110}, {"atoms": "Si2–H6", "group": "H", "length_ang": 1.484, "bond_order": 0.93, "charge": -0.15, "angle_from_the_leaving_atom": 114}, {"atoms": "Si2–H7", "group": "H", "length_ang": 1.489, "bond_order": 0.9, "charge": -0.18, "angle_from_the_leaving_atom": 109}], "highest_filled_eV": -9.027, "lowest_empty_eV": 0.792}, "etchant_with_its_waters": {"molecules": "HF₂⁻ + 3 H₂O", "highest_filled_eV": -11.33, "imaginary_modes_counted_as_real_per_cm": ["52i"]}}, "mechanism": "associative: the centre takes a new group, and the bond breaks afterwards", "lowest_path_found": [{"point": "the reactants' complex", "molecules": "Si₂H₇PO + HF₂⁻ + 3 H₂O", "free_energy_at_25_C_kJ_per_mol": {"ωB97M-V": 30.4, "PBE0-D3(BJ)": 26.6, "r²SCAN-D4": 21.7, "LC-ωPBE-D3(BJ)": 33.3, "CCSD(T)": 34.6, "ωB97M-V in C-PCM": 28.5}, "energy_without_thermal_terms_by_ωB97M-V_kJ_per_mol": -38.5, "centre": "Si2", "centre's_charge": 0.85, "centre's_neighbours": [{"atoms": "Si2–Si3", "group": "SiH₂(P), which leaves", "length_ang": 2.344, "bond_order": 0.96, "charge": 0.35}, {"atoms": "Si2–O1", "group": "OH", "length_ang": 1.662, "bond_order": 0.75, "charge": -0.89, "hydrogen_bonds_accepted": 2, "angle_from_the_leaving_atom": 107}, {"atoms": "Si2–H11", "group": "H", "length_ang": 1.489, "bond_order": 0.9, "charge": -0.18, "angle_from_the_leaving_atom": 110}, {"atoms": "Si2–H12", "group": "H", "length_ang": 1.49, "bond_order": 0.91, "charge": -0.17, "angle_from_the_leaving_atom": 112}]}, {"point": "saddle 1", "what": "Between the two ends of its descents, Si2–F6 forms, H17 moves from F6 to O7 and H19 moves from O7 to F5.", "unstable_mode_per_cm": "149i", "that_mode_mostly_changes": ["Si2–F6", "F5–H19", "O7–H19", "F6–H17"], "free_energy_at_25_C_kJ_per_mol": {"ωB97M-V": 68.1, "PBE0-D3(BJ)": 66.9, "r²SCAN-D4": 56.1, "LC-ωPBE-D3(BJ)": 73.1, "CCSD(T)": 83.0, "ωB97M-V in C-PCM": 61.6}, "energy_without_thermal_terms_by_ωB97M-V_kJ_per_mol": -6.2, "centre": "Si2", "centre's_charge": 0.9, "centre's_neighbours": [{"atoms": "Si2–Si3", "group": "SiH₂(P), which leaves", "length_ang": 2.345, "bond_order": 0.94, "charge": 0.33}, {"atoms": "Si2–O1", "group": "OH", "length_ang": 1.679, "bond_order": 0.72, "charge": -0.89, "hydrogen_bonds_accepted": 1, "angle_from_the_leaving_atom": 119}, {"atoms": "Si2–F6", "group": "F", "length_ang": 2.259, "bond_order": 0.16, "charge": -0.7, "hydrogen_bonds_accepted": 1, "angle_from_the_leaving_atom": 76}, {"atoms": "Si2–H11", "group": "H", "length_ang": 1.484, "bond_order": 0.9, "charge": -0.18, "angle_from_the_leaving_atom": 116}, {"atoms": "Si2–H12", "group": "H", "length_ang": 1.513, "bond_order": 0.84, "charge": -0.24, "angle_from_the_leaving_atom": 102}], "other_changing_bonds": [{"atoms": "F5–H19", "length_ang": 1.175, "bond_order": 0.38}, {"atoms": "F6–H17", "length_ang": 1.418, "bond_order": 0.21}, {"atoms": "O7–H17", "length_ang": 1.039, "bond_order": 0.63}, {"atoms": "O7–H19", "length_ang": 1.175, "bond_order": 0.46}]}, {"point": "intermediate 1", "what": "an adduct", "molecules": "Si₂H₇POF⁻ + HF + 3 H₂O", "free_energy_at_25_C_kJ_per_mol": {"ωB97M-V": 44.7, "PBE0-D3(BJ)": 45.1, "r²SCAN-D4": 41.2, "LC-ωPBE-D3(BJ)": 48.6, "CCSD(T)": 53.2, "ωB97M-V in C-PCM": 35.4}, "energy_without_thermal_terms_by_ωB97M-V_kJ_per_mol": -29.2, "centre": "Si2", "centre's_charge": 0.92, "centre's_neighbours": [{"atoms": "Si2–Si3", "group": "SiH₂(P), which leaves", "length_ang": 2.358, "bond_order": 0.93, "charge": 0.31}, {"atoms": "Si2–O1", "group": "OH", "length_ang": 1.892, "bond_order": 0.43, "charge": -0.81, "hydrogen_bonds_accepted": 2, "angle_from_the_leaving_atom": 93}, {"atoms": "Si2–F6", "group": "F", "length_ang": 1.775, "bond_order": 0.41, "charge": -0.69, "hydrogen_bonds_accepted": 0, "angle_from_the_leaving_atom": 89}, {"atoms": "Si2–H11", "group": "H", "length_ang": 1.487, "bond_order": 0.9, "charge": -0.19, "angle_from_the_leaving_atom": 122}, {"atoms": "Si2–H12", "group": "H", "length_ang": 1.489, "bond_order": 0.9, "charge": -0.2, "angle_from_the_leaving_atom": 118}]}, {"point": "saddle 2", "what": "Between the two ends of its descents, Si2–Si3 breaks and H17 moves from F6 to O7.", "unstable_mode_per_cm": "86i", "that_mode_mostly_changes": ["Si2–Si3"], "free_energy_at_25_C_kJ_per_mol": {"ωB97M-V": 76.6, "PBE0-D3(BJ)": 75.1, "r²SCAN-D4": 71.8, "LC-ωPBE-D3(BJ)": 97.8, "CCSD(T)": 88.5, "ωB97M-V in C-PCM": 67.5}, "energy_without_thermal_terms_by_ωB97M-V_kJ_per_mol": 2.6, "centre": "Si2", "centre's_charge": 1.33, "centre's_neighbours": [{"atoms": "Si2–Si3", "group": "SiH₂(P), which leaves", "length_ang": 3.111, "bond_order": 0.3, "charge": -0.12}, {"atoms": "Si2–O1", "group": "OH", "length_ang": 1.651, "bond_order": 0.74, "charge": -0.9, "hydrogen_bonds_accepted": 1, "angle_from_the_leaving_atom": 89}, {"atoms": "Si2–F5", "group": "F", "length_ang": 1.673, "bond_order": 0.52, "charge": -0.64, "hydrogen_bonds_accepted": 0, "angle_from_the_leaving_atom": 169}, {"atoms": "Si2–H11", "group": "H", "length_ang": 1.472, "bond_order": 0.87, "charge": -0.2, "angle_from_the_leaving_atom": 73}, {"atoms": "Si2–H12", "group": "H", "length_ang": 1.468, "bond_order": 0.89, "charge": -0.19, "angle_from_the_leaving_atom": 80}], "other_changing_bonds": [{"atoms": "F6–H17", "length_ang": 1.081, "bond_order": 0.47}, {"atoms": "O7–H17", "length_ang": 1.285, "bond_order": 0.36}]}, {"point": "intermediate 2", "what": "an intermediate with the bond broken and a new group on the centre", "molecules": "SiH₃OF + SiH₄P⁻ + HF + 3 H₂O", "free_energy_at_25_C_kJ_per_mol": {"ωB97M-V": 60.4, "PBE0-D3(BJ)": 60.2, "r²SCAN-D4": 50.8, "LC-ωPBE-D3(BJ)": 83.6, "CCSD(T)": 67.7, "ωB97M-V in C-PCM": 51.5}, "energy_without_thermal_terms_by_ωB97M-V_kJ_per_mol": -10.4, "centre": "Si2", "centre's_charge": 1.42, "centre's_neighbours": [{"atoms": "Si2–Si3", "group": "SiH₂(P), which leaves", "length_ang": 4.082, "bond_order": 0, "charge": -0.15}, {"atoms": "Si2–O1", "group": "OH", "length_ang": 1.628, "bond_order": 0.82, "charge": -0.91, "hydrogen_bonds_accepted": 1, "angle_from_the_leaving_atom": 46}, {"atoms": "Si2–F5", "group": "F", "length_ang": 1.636, "bond_order": 0.59, "charge": -0.59, "hydrogen_bonds_accepted": 1, "angle_from_the_leaving_atom": 91}, {"atoms": "Si2–H11", "group": "H", "length_ang": 1.473, "bond_order": 0.9, "charge": -0.18, "angle_from_the_leaving_atom": 154}, {"atoms": "Si2–H12", "group": "H", "length_ang": 1.475, "bond_order": 0.88, "charge": -0.19, "angle_from_the_leaving_atom": 78}]}, {"point": "saddle 3", "what": "Between the two ends of its descents, H10 moves from O1 to Si3, H17 moves from F6 to O8 and H21 moves from O8 to O1.", "unstable_mode_per_cm": "880i", "that_mode_mostly_changes": ["O1–H10", "Si3–H10"], "free_energy_at_25_C_kJ_per_mol": {"ωB97M-V": 58.2, "PBE0-D3(BJ)": 54.2, "r²SCAN-D4": 41.0, "LC-ωPBE-D3(BJ)": 76.7, "CCSD(T)": 67.4, "ωB97M-V in C-PCM": 49.9}, "energy_without_thermal_terms_by_ωB97M-V_kJ_per_mol": -4.0, "note": "By ωB97M-V, with the thermal terms, it lies under a neighbouring minimum, and so is no barrier from that side.", "centre": "Si2", "centre's_charge": 1.41, "centre's_neighbours": [{"atoms": "Si2–Si3", "group": "SiH₂(P), which leaves", "length_ang": 3.964, "bond_order": 0, "charge": 0.01}, {"atoms": "Si2–O1", "group": "OH", "length_ang": 1.615, "bond_order": 0.86, "charge": -0.96, "hydrogen_bonds_accepted": 1, "angle_from_the_leaving_atom": 46}, {"atoms": "Si2–F5", "group": "F", "length_ang": 1.636, "bond_order": 0.59, "charge": -0.61, "hydrogen_bonds_accepted": 0, "angle_from_the_leaving_atom": 96}, {"atoms": "Si2–H11", "group": "H", "length_ang": 1.48, "bond_order": 0.87, "charge": -0.21, "angle_from_the_leaving_atom": 75}, {"atoms": "Si2–H12", "group": "H", "length_ang": 1.478, "bond_order": 0.89, "charge": -0.2, "angle_from_the_leaving_atom": 154}], "other_changing_bonds": [{"atoms": "O1–H10", "length_ang": 1.186, "bond_order": 0.44}, {"atoms": "Si3–H10", "length_ang": 1.886, "bond_order": 0.48}, {"atoms": "F6–H17", "length_ang": 1.052, "bond_order": 0.5}, {"atoms": "O8–H17", "length_ang": 1.336, "bond_order": 0.32}]}, {"point": "the products' complex", "molecules": "SiH₃OF₂⁻ + SiH₅P + 3 H₂O", "free_energy_at_25_C_kJ_per_mol": {"ωB97M-V": -98.3, "PBE0-D3(BJ)": -70.1, "r²SCAN-D4": -88.6, "LC-ωPBE-D3(BJ)": -77.5, "CCSD(T)": -90.0, "ωB97M-V in C-PCM": -100.8}, "energy_without_thermal_terms_by_ωB97M-V_kJ_per_mol": -171.2, "centre": "Si2", "centre's_charge": 1.44, "centre's_neighbours": [{"atoms": "Si2–Si3", "group": "SiH₃(P), which leaves", "length_ang": 4.349, "bond_order": 0, "charge": 0.56}, {"atoms": "Si2–O1", "group": "OH", "length_ang": 1.692, "bond_order": 0.68, "charge": -0.89, "hydrogen_bonds_accepted": 1}, {"atoms": "Si2–F5", "group": "F", "length_ang": 1.745, "bond_order": 0.46, "charge": -0.68, "hydrogen_bonds_accepted": 0}, {"atoms": "Si2–F6", "group": "F", "length_ang": 1.778, "bond_order": 0.42, "charge": -0.65, "hydrogen_bonds_accepted": 1}, {"atoms": "Si2–H11", "group": "H", "length_ang": 1.485, "bond_order": 0.85, "charge": -0.24}, {"atoms": "Si2–H12", "group": "H", "length_ang": 1.484, "bond_order": 0.84, "charge": -0.26}], "imaginary_modes_counted_as_real_per_cm": ["16i"]}], "barrier": {"at_25_C_kJ_per_mol": {"ωB97M-V": 76.6, "PBE0-D3(BJ)": 75.1, "r²SCAN-D4": 71.8, "LC-ωPBE-D3(BJ)": 97.8, "CCSD(T)": 88.5, "ωB97M-V in C-PCM": 67.5}, "range_over_the_methods_kJ_per_mol": 30.3, "that_range_as_percent_of_ωB97M-V's_barrier": 40, "by_ωB97M-V_it_runs": "from the separate reactants to saddle 2", "its_parts_by_ωB97M-V_kJ_per_mol": {"energy_in_a_vacuum": -82.9, "the_continuum": 85.5, "zero_point_energy": 10.5, "thermal_enthalpy": -7.6, "minus_T_times_entropy": 71.2}, "the_same_rise_by_the_structures'_B3LYP-D4_kJ_per_mol": 90.4}, "rates": [{"celsius": 25, "barrier_by_ωB97M-V_kJ_per_mol": 76.6, "log10_of_the_rate_per_second_with_1_mol_per_L_of_etchant": {"ωB97M-V": -0.6, "PBE0-D3(BJ)": -0.4, "r²SCAN-D4": 0.2, "LC-ωPBE-D3(BJ)": -4.3, "CCSD(T)": -2.7, "ωB97M-V in C-PCM": 1.0}, "log10_of_the_dilute_rate_constant_from_the_separate_reactants_by_ωB97M-V_L_per_mol_s": -0.6}, {"celsius": 80, "barrier_by_ωB97M-V_kJ_per_mol": 89.1, "log10_of_the_rate_per_second_with_1_mol_per_L_of_etchant": {"ωB97M-V": -0.3, "PBE0-D3(BJ)": -0.1, "r²SCAN-D4": 0.4, "LC-ωPBE-D3(BJ)": -3.4, "CCSD(T)": -2.1, "ωB97M-V in C-PCM": 1.0}}], "another_path": {"mechanism": "associative: the centre takes a new group, and the bond breaks afterwards", "points": ["the reactants' complex", "saddle 1", "intermediate 1", {"point": "saddle 4", "what": "Between the two ends of its descents, Si2–Si3 breaks and H10 moves from O1 to Si3.", "unstable_mode_per_cm": "72i", "that_mode_mostly_changes": ["Si2–Si3", "Si3–H10"], "free_energy_at_25_C_kJ_per_mol": {"ωB97M-V": 76.8, "PBE0-D3(BJ)": 81.3, "r²SCAN-D4": 78.2, "LC-ωPBE-D3(BJ)": 101.9, "CCSD(T)": 81.3, "ωB97M-V in C-PCM": 64.8}, "energy_without_thermal_terms_by_ωB97M-V_kJ_per_mol": 12.5, "centre": "Si2", "centre's_charge": 1.4, "centre's_neighbours": [{"atoms": "Si2–Si3", "group": "SiH₂(P), which leaves", "length_ang": 3.368, "bond_order": 0.15, "charge": -0.19}, {"atoms": "Si2–O1", "group": "OH", "length_ang": 1.663, "bond_order": 0.69, "charge": -0.88, "hydrogen_bonds_accepted": 2, "angle_from_the_leaving_atom": 73}, {"atoms": "Si2–F5", "group": "F", "length_ang": 1.632, "bond_order": 0.6, "charge": -0.6, "hydrogen_bonds_accepted": 0, "angle_from_the_leaving_atom": 171}, {"atoms": "Si2–H11", "group": "H", "length_ang": 1.473, "bond_order": 0.87, "charge": -0.19, "angle_from_the_leaving_atom": 73}, {"atoms": "Si2–H12", "group": "H", "length_ang": 1.472, "bond_order": 0.88, "charge": -0.19, "angle_from_the_leaving_atom": 83}], "other_changing_bonds": [{"atoms": "Si3–H10", "length_ang": 2.431, "bond_order": 0.1}]}, "the products' complex"], "barrier_at_25_C_kJ_per_mol": {"ωB97M-V": 76.8, "PBE0-D3(BJ)": 81.3, "r²SCAN-D4": 78.2, "LC-ωPBE-D3(BJ)": 101.9, "CCSD(T)": 83.0, "ωB97M-V in C-PCM": 64.8}}, "net_reaction": {"about": "That bond's reaction with the neutral reagent, between separate molecules in the continuum with no explicit water, each at 1 mol/L but for water, which is pure. Against eight measured equilibria, ωB97M-V's net reactions are 28 kJ/mol (109%) too favourable for the four in which HF replaces a borate's OH, and 6 (47%) off on average for the rest. Against the NBS tables (Wagman et al., J. Phys. Chem. Ref. Data 11, Suppl. 2, 1982), ωB97M-V in SMD hydrates a lone HF 14 kJ/mol (43%) too weakly, and a water 4 kJ/mol (16%) too strongly, which by itself makes the side with HF too high.", "smiles": "F + O[SiH2][SiH2]P >> O[SiH2]F + [SiH3]P", "free_energy_at_25_C_kJ_per_mol": {"ωB97M-V": -149.4, "PBE0-D3(BJ)": -125.4, "r²SCAN-D4": -142.8, "LC-ωPBE-D3(BJ)": -133.4, "CCSD(T)": -144.4, "ωB97M-V in C-PCM": -152.2}, "energy_without_thermal_terms_by_ωB97M-V_kJ_per_mol": -142.0}, "other_saddles_or_held_points": {"about": "These are the structures' own B3LYP-D4 energies, with no thermal terms, above the reactants' complex. None is on the paths above.", "list": [{"between": ["an intermediate with the bond broken and a new group on the centre", "an intermediate with the bond broken and a new group on the centre"], "is_a_saddle": true, "energy_kJ_per_mol": 47.6, "changing_bonds_ang": ["O–H 1.20", "O–H 1.21"]}, {"between": ["the products' complex", "an intermediate with the bond broken and a new group on the centre"], "is_a_saddle": true, "energy_kJ_per_mol": 49.9, "changing_bonds_ang": ["O–H 1.03", "O–H 1.17", "Si–H 2.22", "O–H 1.25"]}, {"between": ["an intermediate with the bond broken and a new group on the centre", "an adduct"], "is_a_saddle": true, "energy_kJ_per_mol": 63.2, "changing_bonds_ang": ["Si–Si 3.11"]}, {"between": ["intermediate 1", "an adduct"], "is_a_saddle": true, "energy_kJ_per_mol": 82.2, "changing_bonds_ang": ["Si–F 2.12", "F–H 1.28", "O–H 1.10"]}, {"between": ["an adduct", "a side reaction's product"], "is_a_saddle": true, "energy_kJ_per_mol": 84.6, "changing_bonds_ang": ["O–Si 1.84", "O–H 1.42", "O–H 1.19", "O–H 1.07", "O–H 1.23"]}]}, "starts_in_the_search": 8426, "series": ["SiH₂(OH) bound to a substituted Si, in which what changes is the group that leaves", "SiH₂(OH)–SiH₂PH₂ with each etchant"], "structures_ang": {"the separate cluster": ["O 2.078 0.296 0.487", "Si 1.062 -0.996 0.191", "Si -0.855 -0.260 -0.948", "P -1.782 1.517 0.136", "H 1.685 1.099 0.863", "H 1.890 -1.956 -0.581", "H 0.650 -1.643 1.468", "H -1.884 -1.332 -1.028", "H -0.531 0.183 -2.331", "H -1.768 0.896 1.415", "H -0.546 2.196 0.326"], "the reactants' complex": ["O 0.305 0.696 -0.297", "Si -0.430 1.690 -1.408", "Si -2.697 1.097 -1.438", "P -3.009 -1.142 -1.687", "F 1.208 -2.304 2.136", "F 3.000 -0.903 2.384", "O -0.837 -0.457 2.023", "O 0.884 -2.087 -0.594", "O 2.696 1.158 0.714", "H 1.215 0.925 0.062", "H 0.163 1.490 -2.760", "H -0.219 3.116 -1.031", "H -3.367 1.497 -0.171", "H -3.389 1.783 -2.563", "H -2.116 -1.501 -0.642", "H -2.044 -1.290 -2.720", "H 2.139 -1.592 2.277", "H -0.529 0.000 1.213", "H -0.168 -1.163 2.146", "H 1.003 -2.268 0.362", "H 0.633 -1.142 -0.611", "H 2.836 0.425 1.362", "H 2.721 1.972 1.241"], "saddle 1": ["O -2.021 -0.139 0.083", "Si -1.254 1.223 0.697", "Si 1.027 1.112 1.229", "P 1.992 3.128 0.763", "F -2.113 -1.187 -2.431", "F -0.230 1.346 -1.313", "O 0.184 -0.732 -2.536", "O -0.845 -2.487 0.934", "O 1.245 -2.506 -0.826", "H -1.999 -0.355 -0.877", "H -1.737 2.535 0.199", "H -1.895 1.174 2.067", "H 1.249 0.776 2.669", "H 1.771 0.089 0.448", "H 1.144 3.876 1.626", "H 3.049 3.030 1.711", "H 0.120 0.166 -2.018", "H 0.635 -1.381 -1.923", "H -0.955 -1.021 -2.541", "H -1.318 -1.653 0.698", "H -0.594 -2.380 1.865", "H 0.535 -2.521 -0.133", "H 2.007 -2.093 -0.390"], "intermediate 1": ["O 0.289 0.737 -0.853", "Si -1.454 0.024 -1.026", "Si -0.659 -2.166 -1.392", "P -1.294 -3.442 0.394", "F 1.609 0.944 -2.811", "F -3.115 -0.574 -1.214", "O 1.632 -0.385 1.286", "O 0.236 3.131 0.439", "O 1.030 1.868 2.743", "H 1.020 0.838 -1.925", "H -1.651 0.987 -2.141", "H -1.741 0.437 0.375", "H 0.813 -2.266 -1.607", "H -1.311 -2.808 -2.570", "H -0.410 -4.530 0.155", "H -0.436 -2.802 1.331", "H 0.814 0.296 -0.142", "H 1.112 -1.130 1.624", "H 1.443 0.366 1.902", "H -0.683 3.437 0.473", "H 0.213 2.300 -0.105", "H 1.804 2.329 3.099", "H 0.740 2.410 1.966"], "saddle 2": ["O -0.556 -0.945 -1.691", "Si -2.054 -1.219 -1.053", "Si -0.971 -0.414 1.750", "P -0.988 1.912 1.720", "F -2.920 -1.601 -2.432", "F 0.374 1.457 -2.257", "O 1.541 2.110 -0.305", "O 1.780 -2.128 -0.915", "O 2.612 -0.103 0.722", "H -0.261 -0.024 -1.898", "H -2.822 -0.039 -0.623", "H -2.144 -2.507 -0.355", "H 0.408 -0.527 2.403", "H -1.781 -0.694 3.013", "H -2.292 2.135 1.205", "H -1.283 2.357 3.038", "H 0.917 1.765 -1.374", "H 1.996 1.290 0.057", "H 0.828 2.298 0.358", "H 0.921 -1.755 -1.231", "H 2.301 -2.280 -1.717", "H 2.380 -0.844 0.105", "H 2.016 -0.242 1.480"], "intermediate 2": ["O -1.711 -0.305 -0.869", "Si -1.271 -1.869 -0.977", "Si -2.102 0.658 2.119", "P 0.056 0.128 2.787", "F 0.274 -2.047 -0.468", "F 1.423 0.664 -3.331", "O 1.874 1.516 0.326", "O 2.730 -0.656 -1.234", "O 0.042 1.670 -1.653", "H -1.974 0.041 0.087", "H -1.275 -2.280 -2.391", "H -2.065 -2.739 -0.090", "H -2.954 0.132 3.261", "H -2.060 2.120 2.522", "H 0.039 0.085 4.209", "H 0.004 -1.280 2.610", "H 0.798 1.114 -2.624", "H 2.285 0.737 -0.118", "H 1.458 1.148 1.137", "H 2.031 -1.276 -0.966", "H 2.387 -0.263 -2.063", "H -0.643 1.000 -1.409", "H 0.652 1.702 -0.864"], "saddle 3": ["O -1.164 -1.319 -1.264", "Si -0.996 -2.771 -0.577", "Si -1.991 0.823 0.765", "P -0.447 0.455 2.441", "F 0.436 -2.862 0.211", "F 2.844 -0.688 -1.006", "O 2.402 1.348 0.851", "O 0.939 0.034 -2.251", "O 0.793 2.494 -1.094", "H -1.568 -0.468 -0.543", "H -2.016 -3.019 0.466", "H -0.947 -3.848 -1.588", "H -3.324 0.938 1.465", "H -1.696 2.282 0.486", "H -1.053 1.010 3.601", "H -0.790 -0.890 2.739", "H 2.005 -0.398 -1.571", "H 2.638 0.569 0.305", "H 1.695 1.026 1.451", "H 0.795 0.959 -1.915", "H 0.150 -0.486 -1.936", "H 1.374 2.195 -0.351", "H -0.080 2.617 -0.685"], "the products' complex": ["O -0.443 1.149 1.520", "Si 0.387 2.150 0.438", "Si 2.079 -1.855 0.372", "P 1.182 -1.767 2.453", "F 1.931 1.696 1.111", "F -1.184 2.615 -0.253", "O -1.492 -1.074 -2.076", "O -2.155 -0.880 0.654", "O -2.079 1.562 -2.544", "H -1.740 1.992 -1.725", "H 0.614 3.569 0.817", "H 0.784 1.612 -0.887", "H 2.323 -3.246 -0.091", "H 3.369 -1.122 0.389", "H 0.240 -2.808 2.238", "H 2.165 -2.601 3.051", "H 0.149 0.651 2.109", "H -1.930 -0.994 -0.296", "H -0.527 -1.162 -2.075", "H -1.576 -0.143 0.951", "H 1.151 -1.191 -0.574", "H -1.660 -0.128 -2.313", "H -1.586 1.975 -3.269"], "saddle 4": ["O 0.782 0.068 0.308", "Si 2.013 -1.027 0.083", "Si 1.229 0.239 -2.938", "P -0.417 -1.086 -3.961", "F 2.150 -1.657 1.582", "F -3.421 -0.188 -0.534", "O 0.663 1.855 2.467", "O -1.848 1.089 3.256", "O -1.767 -0.668 1.182", "H 0.654 0.488 -0.589", "H 1.661 -2.161 -0.787", "H 3.321 -0.414 -0.200", "H 1.134 1.410 -3.909", "H 2.411 -0.451 -3.612", "H -1.539 -0.548 -3.266", "H -0.299 -2.199 -3.080", "H 0.752 1.285 1.671", "H 0.718 2.764 2.133", "H -2.730 -0.375 0.180", "H -1.784 0.675 4.131", "H -0.939 1.432 3.064", "H -1.878 -0.074 1.971", "H -0.866 -0.458 0.847"]}, "run_times": ["search by a learned potential (OrbMol-v2) plus a model of solvation, 3 runs (11 to 23 atoms): 49 to 1,664 s each on 16 vCPUs (AMD EPYC).", "convergence of saddles, with the descents to their ends, by B3LYP-D4 in C-PCM water, in PySCF, 9 runs (23 atoms): 261 to 1,120 s each on 8 vCPUs (AMD EPYC, Intel Xeon).", "relaxation of the lowest candidates by B3LYP-D4 in C-PCM water, in PySCF, 5 runs (23 atoms): 28 to 449 s each on 8 vCPUs (AMD EPYC, Intel Xeon).", "vibrations by B3LYP-D4 in C-PCM water, in PySCF, 8 runs (23 atoms): 518 to 700 s each on 16 vCPUs (AMD EPYC, Intel Xeon).", "def2-TZVPD single points in PySCF, in four functionals in SMD water, and in ωB97M-V also in C-PCM and a vacuum, 14 runs (2 to 23 atoms): 11 to 671 s each on 4 vCPUs (AMD EPYC, Intel Xeon).", "relaxation of the lowest candidates by B3LYP-D4 in C-PCM water, in PySCF, 5 runs (2 to 12 atoms): 12 to 105 s each on 4 vCPUs (AMD EPYC, Intel Xeon).", "vibrations by B3LYP-D4 in C-PCM water, in PySCF, 5 runs (2 to 12 atoms): 7 to 189 s each on 4 vCPUs (AMD EPYC).", "search by a learned potential (OrbMol-v2) plus a model of solvation, 3 runs (2 to 7 atoms): 11 to 99 s each on 4 vCPUs (AMD EPYC)."]}